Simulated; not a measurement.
{"formula": "SrPtZn", "space_group": "P4/nmm", "property": "Bader charges", "method": {"name": "r²SCAN, with Bader's analysis of the density", "program": "our DFT code", "known_error": "In our tests on over 100 crystals, our DFT code's and VASP's mean charges of an element differed by 0.01 e in the median, and by about 0.3 e at most, in perchlorates, where our DFT code's match a calculation with all the electrons."}, "notes": ["A Bader charge is not an oxidation state: in a salt it's usually smaller, and in an alloy it also counts how the atoms share the space.", "Our own script averages the atoms' charges, and gives any maximum of the density on a bond between two like atoms of a non-metal or metalloid to those atoms.", "Electrons between the atoms, as in an electride, count as an atom's unless the density has a maximum there.", "The values leave out spin–orbit coupling."], "values": {"mean_charges_e": {"Sr": 1.35, "Pt": -1.65, "Zn": 0.3}, "mean_basin_volumes_Å3": {"Sr": 20.2, "Pt": 33.8, "Zn": 14.5}}, "structure": {"origin_choice": 2, "cell": {"a": 4.365, "c": 7.19}, "sites": [["Sr", "2c", 0.25, 0.25, 0.3364], ["Pt", "2c", 0.25, 0.25, 0.8036], ["Zn", "2a", 0.75, 0.25, 0]], "relaxed_in": "r²SCAN", "starting_structure": "a calculated one from the Alexandria database"}, "ground_state": {"method": "r²SCAN", "program": "our DFT code", "energy_above_hull_meV_per_atom": 26, "magnetic_order": "none"}, "notes_on_the_results": {"notes": ["The remaining notes are on the crystal's structure and ground state.", "The crystal lies 26 meV per atom above another structure of this formula, one from Alexandria in space group P6_3/mmc."]}, "run_times": {"this_property": ["Our DFT code, r²SCAN single point with Bader charges (6 atoms, 640 k-points): 27 s on 4 vCPUs (Intel Xeon)."]}}